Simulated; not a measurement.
{"formula": "Y2In3", "space_group": "Fdd2", "property": "orbital make-up of the electronic states", "method": {"name": "r²SCAN, with Löwdin's projections of the states", "program": "our DFT code", "known_error": "In our tests on 61 crystals, our DFT code and VASP agreed within 0.05 eV on a centre and 1 point on a share nine times in ten, but another choice of orbitals often changes a share by 10 to 60% of itself, and typically moves a centre by 0.1 eV, or by 0.3 for an early metal's d and 0.7 for a metal's p."}, "notes": ["Our DFT code projects the states on free atoms' orbitals, made orthogonal by Löwdin's method, and our own script averages over energy, so counts and shares are approximate.", "A shell's centre is the mean energy of the middle 80% of its filled states, over all its element's atoms, and its marks are the means around their 10% and 90% points. Its count includes its share of the bonds, so a formally empty shell has one too.", "Energies are from the Fermi level, and states are counted down to −17 eV. A shell may have gaps between its marks, so its centre is a mean and needn't be a level. Weight in a distant band can pull a mark far out, and the centre too.", "Densities of states are of both spins, and are converged to about 5%, except beside narrow peaks and in dips. Those at the Fermi level are averaged over about 0.1 eV, so beside a steep edge they take in its tail.", "The rest of the states lies in shells that aren't named, such as most elements' outer s, or in no orbital, as between the atoms. Most metals' empty p shells aren't projected on, so their neighbours' counts and shares take in part of that weight.", "The d shell of Y is wide enough to take in part of the neighbours' states, so its weight in the filled states and at the Fermi level can be too high.", "These states are calculated without spin–orbit coupling, which would split In 5p."], "structure": {"cell": {"a": 10.808, "b": 15.551, "c": 6.229}, "sites": [["Y", "16b", 0.0695, 0.1971, 0], ["In", "8a", 0, 0, 0.1363], ["In", "16b", 0.0651, 0.1152, 0.5104]], "relaxed_in": "r²SCAN", "starting_structure": "a calculated one from the Alexandria database"}, "values": {"filled_shells": {"Y 4d": {"electrons_per_atom": 2.0, "centre_eV": -1.73, "lower_mark_eV": -5.4, "upper_mark_eV": -0.2}, "In 5s": {"electrons_per_atom": 1.1, "centre_eV": -5.7, "lower_mark_eV": -8.2, "upper_mark_eV": -2.5}, "In 5p": {"electrons_per_atom": 2.2, "centre_eV": -2.57, "lower_mark_eV": -6.5, "upper_mark_eV": -0.7}}, "states_at_the_fermi_level_per_eV_per_atom": 0.67, "mean_states_per_eV_per_atom_in_ranges_from_the_fermi_level": {"−1.5 to 0 eV": 0.65, "−0.3 to 0 eV": 0.61, "0 to 0.3 eV": 0.75, "0 to 1.5 eV": 0.51}, "shares_at_the_fermi_level_percent": {"Y 4d": 65, "In 5p": 27, "In 5s": 3, "the rest": 4}, "states_at_the_fermi_level_per_eV_per_atom_of_its_element": {"Y 4d": 1.1, "In 5s": 0.037, "In 5p": 0.3}}, "ground_state": {"method": "r²SCAN", "program": "our DFT code", "energy_above_hull_meV_per_atom": 19, "magnetic_order": "none"}, "notes_on_the_results": {"notes": ["Within 1.5 eV of the Fermi level the density of states, per eV and atom and averaged over about 0.1 eV, is highest (1.01) at −1.10 eV. It stays above half of that from −2.03 to −0.78 eV, which reaches beyond those 1.5 eV. Within 1.5 eV of the Fermi level it is lowest (0.23) at +1.10 eV."]}, "run_times": {"this_property": ["Our DFT code, r²SCAN single point with density of states (10 atoms, 7×7×7 k-mesh, 13×13×13 k-mesh for the density of states): 2.7 min on 16 vCPUs (AMD EPYC)."]}}